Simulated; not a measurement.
{"property": "capture of carriers at a defect's level", "host": "silicon", "formula": "Si", "space_group": "Fd-3m", "defect": "an interstitial W", "symbol": "W_i", "level": "(+1/0)", "series": ["Capture at the levels of W_i in silicon", "Capture at the (+1/0) level of W_i in silicon, alone and with a neighbouring defect", "Capture at the (+1/0) level of interstitials in silicon", "Capture at the (+1/0) level of interstitial W, in several hosts"], "method": "Every value is calculated by DFT, and not measured, in our plane-wave PAW DFT code. Each is under its method's name: the screened hybrid HSE06; DD-r²SCAN, which is r²SCAN with a share of 1/ε∞ = 0.089 of unscreened exact exchange; the middle-range hybrid HISS; or plain r²SCAN, whose gap is too narrow. The cell has 216 sites, on r²SCAN's lattice, with a shifted 2×2×2 k-mesh and smooth cutoffs centred on 330 eV (HSE06, DD-r²SCAN, HISS and r²SCAN). Each charge's start came from a search of many sites, shapes and spins in r²SCAN and HSE06. HSE06 relaxed those starts. To find two states that a downhill path joins, one charge's structure is then given the other charge and relaxed. Each method relaxed both states at those spins, and followed each along the line through the minima, with closed shells kept unpolarised. Lower electronic states were searched for at both minima's structures, and not at the other points. The points take a looser SCF tolerance than the default, which moved a test's energy by under 0.2 meV. Where the carrier leaves its orbital on the defect, the difference of the two curves is extended as a straight line. Levels have Kumagai and Oba's correction (Phys. Rev. B 89, 195205), and count from that method's own band edges. Cross-sections follow Alkauskas, Yan and Van de Walle (Phys. Rev. B 90, 075202), on each method's anharmonic curves. All take HSE06's electron–phonon coupling with the bands within 26 meV of the edge, uncorrected for the cell's charge, and a point charge's Sommerfeld factor at HSE06's harmonic mean mass. That analysis is by our own code. There is no spin–orbit coupling, dispersion term, vibrational entropy or narrowing of the gap by vibrations.", "lab_check": {"result": "This kind missed most of the marks that were set before it was compared with measurements. Only its levels passed. The figures are HSE06's, mostly for Si, Ge and GaN, and no gate oxide or silicon nitride was checked.", "levels": "Passed in HSE06 and DD-r²SCAN, and missed in the other two. 55 of 57 were found, and missed by 0.13 eV on average (10% of the gap), and by up to 0.67. DD-r²SCAN's missed by 0.13, HISS's by 0.18 and r²SCAN's by 0.28. Differences within a host missed by 0.14 eV, which is 90% of their mean size, though those over 0.2 eV had the right sign in 93% of pairs. The only three in oxides (Ga₂O₃ and ZnO) were all about 0.4 eV too shallow (34 to 71% of their depth). HSE06's gaps of GaN and AlN are 8% too narrow, and the other hybrids' 5 to 16% too wide. Oxides' gaps may be further off.", "relaxation_energies": "Missed. 20 were too large by 0.17 eV on average (53% of the measured mean), as an offset and not a factor, and the other hybrids' were larger still. In GaN about 0.07 eV of that comes from how the measured ones are defined. Changes within a host were good to 28%, and those over 0.1 eV had the right sign in 96% of pairs. Ten phonon energies were 37% too low, largely as they leave out the ions beyond the cell.", "light": "Missed. All 16 energies were too low, by 0.45 eV on average (17%; DD-r²SCAN's missed by 12% and HISS's by 11%) and by up to 1.3 in ZnO, though changes over 0.2 eV within a host all had the right sign. Ten widths in GaN were within 11% on average, but their order was unreliable.", "cross_sections": "Missed badly. 30 of 44 got a value. The 16 that release under three times their relaxation energy were off by a median factor of 10, and by up to 10⁵. The other 14 were off by a median factor of about 6,000, and by up to 10¹⁰ or more, nearly all too low, as were all 7 at attractive centres.", "barriers": "Missed. The cross-sections' own had a value for only 11, which missed by 0.02 eV on average, or as much as their size. Of the 16 classical barriers on the curves, 8 were under 0.1 eV, and the rest were 0.12 to 2.3 eV. So a high barrier or a small cross-section here doesn't show that the real capture is slow."}, "known_error": "A random sample, of 69 levels of 25 defects, was repeated in HSE06 in a cell about twice as large, at one k-point. In gaps over 2 eV the levels moved by 0.3% of the gap on average, the relaxation energies by 1.5% of their mean and the barriers by 5% of theirs. In narrower gaps those were 1.3%, 7% and 27%, the last mostly in a few cases. Cross-sections typically moved under twofold, but at worst by over 10⁵ (in Ge). By the later, fuller set of those repeats, about one in nine distances between the minima, and one in seven Huang–Rhys factors, moved by 10% or more. Searching 26 crossings in all coordinates changed their barriers by about 20% of their mean, and lowered 5 by over 0.1 eV. In a small cell, VASP's HSE06 repeated 172 sums of the two relaxation energies to 0.3% of their mean in the wider gaps, and to 0.5% in the narrower. In one more it ended in another electronic state, and was 55% higher. A barrier that rests on an extended curve is rough. Searching 47 defects again, with three times the random moves, found a state that was over 0.1 eV lower at 5 of their 154 stable charges (3%), all in oxides.", "definitions": "Q is the mass-weighted distance along the straight line from the higher charge's minimum (x = 0) to the lower's (x = 1). A charge's relaxation energy is its energy at the other's structure above its own minimum. Its phonon energy is from the cell's curvature along Q about that minimum, and its Huang–Rhys factor counts the phonons in its relaxation. A barrier on the curves is the least classical energy at which the two states meet, with the carrier at its band's edge. Tunnelling or a crossing off the line can make a real activation energy far lower, and a repulsive centre's field adds to it. Marcus's is (released − λ)²/4λ, for the mean relaxation energy λ, where the two are within twofold. A capture is inverted if it releases more than the final charge's relaxation energy. Light's energies are vertical ones, between the level and that band's edge. They're given where they lie in the gap and both charges keep the carrier on the defect, and don't show that it glows. A width is at half height, for a Gaussian. It takes one vibration along the line for all those in the cell, and so is narrower than they would give wherever soft and stiff ones both take part. A cross-section is for direct capture by many phonons alone, into one final structure, and is the coefficient over √(3kT/m), with the density-of-states mass. It leaves out capture through excited or hydrogen-like states, other vibrations, Auger capture and light, so a real one can be far larger. The carrier is taken to be in its band, though many oxides trap holes by themselves. A host's atom between the sites, with an empty site beside it, has sometimes just swung aside by about 1 Å, with its bonds whole. A small v is a vacancy.", "notes_with_values_in_HSE06_unless_they_name_another_method": ["Some of these results are doubtful; see the notes after them."], "band_gap_eV": {"HSE06": 1.14, "DD-r²SCAN": 1.15, "HISS": 1.42, "r²SCAN": 0.77}, "level_above_valence_band_eV": {"HSE06": 0.36, "DD-r²SCAN": 0.33, "HISS": 0.58, "r²SCAN": 0.12}, "distance_between_the_minima_u½Å": {"HSE06": 1.1, "DD-r²SCAN": 1.04, "HISS": 1.12, "r²SCAN": 0.98}, "longest_move_of_an_atom_Å": {"HSE06": 0.07, "DD-r²SCAN": 0.07, "HISS": 0.08, "r²SCAN": 0.06}, "states": [{"charge": 1, "net_spin_μB": 1, "structure_in_HSE06": "One W lies between the sites, with 10 Si at 2.44 to 2.79 Å.", "relaxation_energy_eV": {"HSE06": 0.09, "DD-r²SCAN": 0.08, "HISS": 0.1, "r²SCAN": 0.07}, "phonon_energy_meV": {"HSE06": 24, "DD-r²SCAN": 25, "HISS": 25, "r²SCAN": 24}, "Huang_Rhys_factor": {"HSE06": 3.7, "DD-r²SCAN": 3.4, "HISS": 4.1, "r²SCAN": 2.8}}, {"charge": 0, "net_spin_μB": 0, "structure_in_HSE06": "One W lies between the sites, with 10 Si at 2.44 to 2.75 Å.", "relaxation_energy_eV": {"HSE06": 0.09, "DD-r²SCAN": 0.09, "HISS": 0.1, "r²SCAN": 0.07}, "phonon_energy_meV": {"HSE06": 26, "DD-r²SCAN": 27, "HISS": 27, "r²SCAN": 26}, "Huang_Rhys_factor": {"HSE06": 3.4, "DD-r²SCAN": 3.2, "HISS": 3.7, "r²SCAN": 2.8}}], "electron_capture": {"reaction": "W_i(+1) + e⁻ → W_i(0)", "centre": "attractive", "energy_released_eV": {"HSE06": 0.78, "DD-r²SCAN": 0.82, "HISS": 0.84, "r²SCAN": 0.65}, "barrier_rests_on_an_extended_curve_in": "r²SCAN", "barrier_on_the_curves_eV": {"HSE06": "not found, as the level stops moving", "DD-r²SCAN": "not found, as too few points count", "HISS": "not found, as the level stops moving", "r²SCAN": "0.9 to over 2.5, by where the extension begins"}, "Marcus's_barrier_eV": {"HSE06": 1.32, "DD-r²SCAN": 1.57, "HISS": 1.34, "r²SCAN": 1.18}, "emitted_light_eV": {"HSE06": 0.69, "DD-r²SCAN": 0.73, "HISS": 0.74, "r²SCAN": 0.58}, "its_width_at_0_K_eV": {"HSE06": 0.11, "DD-r²SCAN": 0.11, "HISS": 0.11, "r²SCAN": 0.1}, "absorbed_light_that_frees_the_carrier_eV": {"HSE06": 0.87, "DD-r²SCAN": 0.9, "HISS": 0.94, "r²SCAN": 0.72}, "no_cross_section": "The curves give none."}, "hole_capture": {"reaction": "W_i(0) + h⁺ → W_i(+1)", "centre": "neutral", "energy_released_eV": {"HSE06": 0.36, "DD-r²SCAN": 0.33, "HISS": 0.58, "r²SCAN": 0.12}, "barrier_rests_on_an_extended_curve_in": "HSE06, DD-r²SCAN, HISS and r²SCAN", "barrier_on_the_curves_eV": {"HSE06": 0.24, "DD-r²SCAN": 0.21, "HISS": 0.73, "r²SCAN": 0.01}, "Marcus's_barrier_eV": {"HSE06": 0.21, "DD-r²SCAN": 0.18, "HISS": 0.58, "r²SCAN": 0.01}, "emitted_light_eV": {"HSE06": 0.27, "DD-r²SCAN": 0.25, "HISS": 0.48, "r²SCAN": 0.06}, "its_width_at_0_K_eV": {"HSE06": 0.11, "DD-r²SCAN": 0.11, "HISS": 0.12}, "absorbed_light_that_frees_the_carrier_eV": {"HSE06": 0.45, "DD-r²SCAN": 0.42, "HISS": 0.68, "r²SCAN": 0.2}, "doubts_on_the_cross_section": "In HSE06 the capture releases over three times its relaxation energy, where one vibration gives far too little, and other routes usually take over.", "direct_multiphonon_cross_section_at_300_K_cm²": {"HSE06": 2.1e-17, "DD-r²SCAN": 4.3e-17, "HISS": 6.2e-21, "r²SCAN": 2.6e-15}, "its_range_among_the_hybrids_in_decades": 3.8, "in_HSE06": {"coupling_eV_per_u½Å": 0.012, "coupling_taken_at": "W_i(+1)", "Sommerfeld_factor_at_300_K": 1.0, "coefficient_at_300_K_cm³_per_s": 3.3e-10, "cross_section_cm²": {"150 K": 5.1e-18, "450 K": 5.9e-17}, "its_activation_energy_near_300_K_eV": 0.06}}, "agreement_between_methods": {"the_level_lies": {"in the gap's lower half": "HSE06, DD-r²SCAN, HISS and r²SCAN"}, "the_electron's_capture_is": {"inverted": "HSE06, DD-r²SCAN, HISS and r²SCAN"}, "the_hole's_capture_is": {"inverted": "HSE06, DD-r²SCAN, HISS and r²SCAN"}, "range_of_λ_among_the_hybrids_as_percent_of_its_mean": 17}, "atoms_in_HSE06": {"orbital_that_takes_the_carrier": "By Löwdin's projections at x = 0.5 and one k-point, which can make like atoms differ, it has 37% on W1 (mostly d), 9% on Si6 (mostly p), 9% on Si7 (mostly p) and 8% on Si5 (mostly p), and 7% on the half of the atoms that is furthest from the defect.", "bonds_and_near_distances_that_change_most_Å_from_+1_to_0": ["Si4–W1 2.509 → 2.439", "Si5–Si3 2.471 → 2.401", "Si6–Si2 2.470 → 2.401", "Si7–Si1 2.470 → 2.401", "Si9–W1 2.791 → 2.749", "Si10–W1 2.791 → 2.750"], "columns": "atom | place at x = 0, in Å from the defect's middle | move to x = 1, in Å | moments at x = 0 and 1, in μB", "nearest_atoms": ["W1 | 0.00 0.00 0.00 | 0.00 0.00 0.00 | 0.41 0.00", "Si1 | -1.36 -1.43 -1.43 | -0.05 0.02 0.02 | 0.03 0.00", "Si2 | 1.43 1.36 -1.43 | -0.02 0.05 0.02 | 0.03 0.00", "Si3 | 1.43 -1.43 1.36 | -0.02 0.02 0.05 | 0.03 0.00", "Si4 | -1.45 1.45 1.45 | 0.04 -0.04 -0.04 | 0.02 0.00", "Si5 | -0.03 0.03 2.72 | 0.03 -0.03 0.03 | 0.06 0.00", "Si6 | -0.03 2.72 0.03 | 0.03 0.03 -0.03 | 0.06 0.00", "Si7 | -2.72 0.03 0.03 | -0.03 -0.03 -0.03 | 0.06 0.00", "Si8 | 2.79 -0.01 -0.01 | -0.04 0.00 0.00 | 0.01 0.00", "Si9 | 0.01 -2.79 0.00 | -0.01 0.04 0.00 | 0.01 0.00", "Si10 | 0.01 -0.01 -2.79 | 0.00 0.00 0.04 | 0.01 0.00", "Si11 | -2.79 2.79 2.79 | 0.04 -0.04 -0.04 | 0.04 0.00"]}, "curves_in_HSE06": {"columns": "x | Q in u½Å | the cell's energy in eV above its own minimum, of W_i(+1) | of W_i(0). Brackets mark a point that the curve leaves out, as one charge's electrons are changing their state there or before it, and a dash one that wasn't obtained.", "points": ["-6.73 | -7.39 | 2.619 | –", "-4.77 | -5.24 | 1.381 | (1.801)", "-2.89 | -3.17 | 0.557 | 0.975", "-1.28 | -1.40 | 0.122 | 0.402", "0.00 | 0.00 | 0.000 | 0.089", "0.25 | 0.27 | 0.005 | 0.051", "0.50 | 0.55 | 0.022 | 0.023", "0.75 | 0.82 | 0.049 | 0.006", "1.00 | 1.10 | 0.090 | 0.000", "2.21 | 2.43 | (0.206) | 0.163", "3.28 | 3.60 | – | 0.636", "4.27 | 4.69 | – | 1.432", "5.25 | 5.76 | – | 2.635"]}, "host_crystal": {"primitive_cell_Å": ["0.0000 2.7221 -2.7221", "-2.7221 -2.7221 0.0000", "0.0000 2.7221 2.7221"], "supercell_matrix": [[-3, -6, -3], [-3, 0, 3], [-3, 0, -3]], "nearest_image_Å": 16.3, "means_over_directions_in_HSE06": {"optical_permittivity": 11.22, "static_permittivity": 11.2}, "masses_of_one_band_and_valley_in_HSE06": {"electron": {"density_of_states": 0.32, "harmonic_mean": 0.26}, "hole": {"density_of_states": 0.57, "harmonic_mean": 0.22}}}, "notes_on_the_results": {"notes_with_values_in_HSE06_unless_they_name_another_method": ["In HSE06 and HISS the level stops moving along the line before it reaches the conduction band. An excited state, which an extended curve may follow, or other motions could still take it there, so this doesn't show that electrons are captured slowly.", "In r²SCAN the range of the electron's barrier includes an extension from a point at which two orbitals seem to mix, which tends to be too high.", "In r²SCAN the curves leave out one or more points at or between the minima, from where the energy or slope breaks from their trend, so barriers beyond that are less sure."]}, "run_times": ["HSE06 relaxation and search for lower electronic states in our DFT code, 3 runs (217 atoms): 29 to 56 s each on one H200.", "HSE06 in our DFT code: both charges' relaxations, the points of both curves, and the searches for lower electronic states (217 atoms): 336 s on one H200.", "HSE06 relaxation of the perfect supercell, and band edges in the primitive cell, in our DFT code (216 atoms): 14 s on one H100.", "HSE06 electron–phonon couplings with the band edges in our DFT code (217 atoms): 236 s on one H200.", "DD-r²SCAN in our DFT code: both charges' relaxations, the points of both curves, and the searches for lower electronic states (217 atoms): 366 s on one H200.", "DD-r²SCAN relaxation of the perfect supercell, and band edges in the primitive cell, in our DFT code (216 atoms): 18 s on one H200.", "HISS in our DFT code: both charges' relaxations, the points of both curves, and the searches for lower electronic states (217 atoms): 372 s on one H200.", "HISS relaxation of the perfect supercell, and band edges in the primitive cell, in our DFT code (216 atoms): 37 s on one H200.", "r²SCAN in our DFT code: both charges' relaxations, the points of both curves, and the searches for lower electronic states (217 atoms): 1,906 s on 32 vCPUs (AMD EPYC).", "r²SCAN relaxation of the perfect supercell, and band edges in the primitive cell, in our DFT code (216 atoms): 31 s on 32 vCPUs (AMD EPYC)."]}